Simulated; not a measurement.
{"formula": "La2Bi", "space_group": "I4/mmm", "property": "phonon-limited electrical resistivity", "method": {"name": "An attempt at harmonic phonons and their coupling to the electrons by linear response in r²SCAN, without spin–orbit coupling", "program": "dft", "known_error": "In our tests, several metals that have been made had an imaginary phonon in PBEsol, and of the 48 that didn't, three had one in r²SCAN."}, "notes": ["The run wasn't on the structure given, but on the one to which it relaxes again in r²SCAN without dispersion forces or moments."], "caution": "The crystal's structure or ground state is in some doubt; see the notes after the results.", "values": {"resistivity_300K_microohm_cm": null}, "structure": {"cell": {"a": 4.661, "c": 18.698}, "sites": [["La", "4c", 0, 0.5, 0], ["La", "4e", 0, 0, 0.1815], ["Bi", "4e", 0, 0, 0.3636]], "relaxed_in": "r²SCAN+rVV10", "starting_structure": "a calculated one from the Materials Project"}, "ground_state": {"method": "r²SCAN+rVV10", "program": "dft", "energy_above_hull_meV_per_atom": 0, "magnetic_order": "ferromagnetic"}, "notes_on_the_results": {"notes": ["No value is given. The ground state has moments, which a run in PBEsol didn't keep, and this calculation is of the crystal without them.", "In r²SCAN it has an imaginary harmonic phonon, of 2.0i meV at q = (0.4, 0.4, 0) in the reciprocal axes of the cell that is given. The crystal may distort, or be held by its atoms' own motion, or the functional may be wrong. A mode this small can also come from too few k-points. In that phonon, La has 82% of the atoms' mean square displacement and Bi 18%. That displacement is 80% in the plane of a and b and 20% along c. Of the mean square motion between La and its nearest neighbours (La and Bi), 57% is along the bonds and the rest across them. The interpolated phonons have a larger imaginary one, of 3.8i meV at q = (0.5, 0.5, 0) in the reciprocal axes of the cell that is given, which may be a real instability or the interpolation's fault. There were 2 runs, in which the phonons' mesh, the k-points and the Fermi surface's mesh stood for supercells of the following widths. At 14, 27 and 82 Å, some phonons came out imaginary between the calculated wavevectors. At 19, 37 and 112 Å, a calculated phonon was imaginary, at 2.0i meV.", "The remaining notes are on the crystal's structure and ground state.", "DFT often gives a metal weak moments that the real one lacks, so this one's may not be real."]}, "run_times": {"this_property": ["r²SCAN single point, 2 runs (6 atoms): 7 s (75 k-points) and 15 s (512 k-points) on 4 vCPUs (AMD EPYC).", "r²SCAN relaxation (6 atoms, 243 k-points, 5 steps): 19 s on 4 vCPUs (AMD EPYC).", "r²SCAN DFPT electron–phonon coupling with its ground state, Boltzmann resistivity and Eliashberg equations, stopped early after an imaginary phonon (6 atoms, 72 k-points, 9-point q-mesh): 38 min on 16 vCPUs (AMD EPYC).", "r²SCAN DFPT electron–phonon coupling with its ground state, Boltzmann resistivity and Eliashberg equations, stopped early after an imaginary phonon (6 atoms, 200 k-points, 25-point q-mesh): 72 min on 60 vCPUs (Intel Xeon).", "Together these used 82 vCPU-hours."]}}